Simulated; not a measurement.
{"formula": "La2Cu2Sn3", "space_group": "Cmcm", "property": "orbital make-up of the electronic states", "method": {"name": "r²SCAN, with Löwdin's projections of the states", "program": "our DFT code", "known_error": "In our tests on 61 crystals, our DFT code and VASP agreed within 0.05 eV on a centre and 1 point on a share nine times in ten, but another choice of orbitals often changes a share by 10 to 60% of itself, and typically moves a centre by 0.1 eV, or by 0.3 for an early metal's d and 0.7 for a metal's p."}, "notes": ["Our DFT code projects the states on free atoms' orbitals, made orthogonal by Löwdin's method, and our own script averages over energy, so counts and shares are approximate.", "A shell's centre is the mean energy of the middle 80% of its filled states, over all its element's atoms, and its marks are the means around their 10% and 90% points. Its count includes its share of the bonds, so a formally empty shell has one too.", "Energies are from the Fermi level, and states are counted down to −12 eV, or −17 for La 5d, Sn 5s and Sn 5p. A shell may have gaps between its marks, so its centre is a mean and needn't be a level. Weight in a distant band can pull a mark far out, and the centre too.", "Densities of states are of both spins, and are converged to about 5%, except beside narrow peaks and in dips. Those at the Fermi level are averaged over about 0.1 eV, so beside a steep edge they take in its tail.", "The rest of the states lies in shells that aren't named, such as most elements' outer s, or in no orbital, as between the atoms. Most metals' empty p shells aren't projected on, so their neighbours' counts and shares take in part of that weight.", "The d shell of La is wide enough to take in part of the neighbours' states, so its weight in the filled states and at the Fermi level can be too high.", "The f shell of La is empty in the free atom, so its count is mixed in from other states, and its weight in the filled states and at the Fermi level depends much on the projection.", "These states are calculated without spin–orbit coupling, which would split Sn 5p."], "values": {"filled_shells": {"La 5d": {"electrons_per_atom": 2.3, "centre_eV": -2.38, "lower_mark_eV": -6.9, "upper_mark_eV": -0.6}, "La 4f": {"electrons_per_atom": 0.2, "centre_eV": -1.77, "lower_mark_eV": -4.8, "upper_mark_eV": -0.4}, "Cu 3d": {"electrons_per_atom": 9.8, "centre_eV": -3.15, "lower_mark_eV": -3.8, "upper_mark_eV": -2.3}, "Sn 5s": {"electrons_per_atom": 1.4, "centre_eV": -7.75, "lower_mark_eV": -9.4, "upper_mark_eV": -3.8}, "Sn 5p": {"electrons_per_atom": 2.9, "centre_eV": -2.66, "lower_mark_eV": -5.5, "upper_mark_eV": -1.0}}, "states_at_the_fermi_level_per_eV_per_atom": 0.24, "mean_states_per_eV_per_atom_in_ranges_from_the_fermi_level": {"−1.5 to 0 eV": 0.51, "−0.3 to 0 eV": 0.16, "0 to 0.3 eV": 0.31, "0 to 1.5 eV": 0.56}, "shares_at_the_fermi_level_percent": {"La 5d": 43, "Sn 5p": 31, "La 4f": 9, "Cu 3d": 7, "Sn 5s": 3, "the rest": 8}, "states_at_the_fermi_level_per_eV_per_atom_of_its_element": {"La 5d": 0.36, "La 4f": 0.078, "Cu 3d": 0.055, "Sn 5s": 0.016, "Sn 5p": 0.17}}, "structure": {"cell": {"a": 4.737, "b": 19.938, "c": 7.212}, "sites": [["La", "4c", 0, 0.0468, 0.25], ["La", "4c", 0, 0.8362, 0.25], ["Cu", "8f", 0, 0.3061, 0.5705], ["Sn", "4c", 0, 0.2205, 0.25], ["Sn", "8f", 0, 0.4305, 0.0534]], "relaxed_in": "r²SCAN", "starting_structure": "a calculated one from the Alexandria database"}, "ground_state": {"method": "r²SCAN", "program": "our DFT code", "energy_above_hull_meV_per_atom": 28, "magnetic_order": "none"}, "notes_on_the_results": {"notes": ["Within 1.5 eV of the Fermi level the density of states, per eV and atom and averaged over about 0.1 eV, is highest (1.09) at the upper end of that range. Within 1.5 eV of the Fermi level it is lowest (0.14) at −0.15 eV."]}, "run_times": {"this_property": ["Our DFT code, r²SCAN single point with density of states (14 atoms, 320 k-points, 1,764-point k-mesh for the density of states): 74 s on 16 vCPUs (AMD EPYC)."]}}